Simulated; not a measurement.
{"formula": "Ag2MgF4", "space_group": "Cmmm", "property": "spin–orbit splittings at the band edges", "method": {"name": "r²SCAN with spin–orbit coupling", "program": "dft", "known_error": "In our tests on 11 semiconductors with no atom heavier than tellurium, r²SCAN's split-off energies were typically 5% under the measured ones (in Carrier and Wei, arXiv:cond-mat/0403409), while its gaps are usually too narrow, and its spin splittings have had only one test against measurement (Sakano et al., arXiv:1205.3005)."}, "notes": ["The bands, and so the gap, were made self-consistent with spin–orbit coupling, with no atom moved.", "The crystal has an inversion, which with time reversal keeps every level twofold, so no band's spins are split.", "Coordinates of k are in the reciprocal axes of the conventional cell.", "The remaining notes are on the crystal's structure and ground state.", "r²SCAN puts Cu's and Ag's filled d levels too high, so such a compound's gap is typically 1 to 2 eV too narrow, and can close."], "structure": {"cell": {"a": 5.243, "b": 11.426, "c": 3.048}, "sites": [["Ag", "4i", 0, 0.173, 0], ["Mg", "2c", 0.5, 0, 0.5], ["F", "4g", 0.2537, 0, 0], ["F", "4j", 0, 0.3293, 0.5]], "relaxed_in": "r²SCAN", "starting_structure": "a calculated one from the Alexandria database"}, "values": {"r²SCAN_gap_without_the_coupling_eV": 1.82, "r²SCAN_gap_with_the_coupling_eV": 1.72, "valence_top_at": "zone-boundary point k = (0, 1, 0.5)", "conduction_bottom_at": "Γ", "valence_spin_splitting_meV": 0, "valence_spin_splitting_coefficient_α_eV_Å": 0, "conduction_spin_splitting_meV": 0, "conduction_spin_splitting_coefficient_α_eV_Å": 0}, "ground_state": {"method": "r²SCAN", "program": "dft", "energy_above_hull_meV_per_atom": 41, "magnetic_order": "none"}, "notes_on_the_results": {"notes": ["Without the coupling, neither edge is a threefold level that lies clear of the other bands, so no split-off energy is given."]}, "run_times": {"this_property": ["r²SCAN+SOC single point with band energies (7 atoms, 96 k-points, with a search for the band edges over many further k-points): 7 s on 16 vCPUs (AMD EPYC)."]}}